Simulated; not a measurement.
{"material": "amorphous Al₀.₇Ga₀.₃O₁.₀₉N₀.₂₇ on Ge", "family": "amorphous insulators on silicon, germanium and other cubic channels", "design": {"channel": "Ge", "host": "Al", "guest": "Ga", "share": 0.3, "nitrogen": 0.2}, "what": "one periodic stack of amorphous Al₀.₇Ga₀.₃O₁.₀₉N₀.₂₇ and Ge(001), with two interfaces", "formula": "Al47Ga20Ge88N21O85", "method": "A stack is periodic, with two abrupt interfaces on Ge(001), and has no native oxide, interlayer, hydrogen or fixed charge. The insulator has just enough extra anions to take the electrons of the faces' cut bonds. The insulator was melted and quenched between the faces by the learned potential PET-MAD, with every mass set to 25 u, under restraints that keep the channel whole, its back bonds free of anions, the anions apart and the film unpolarised. Then r²SCAN relaxed it for up to about eight steps at one k-point, with the channel's inner planes held, and lined up the two sides by the potentials at their atoms. The insulator's edges are medians over 6 cells of the glass alone, which PET-MAD quenched and r²SCAN relaxed. They are from PBE0 with 1/ε∞ of exact exchange, in one snapshot of PET-MAD's zero-point and 300 K vibrations. The channel's edges are HSE06's at r²SCAN's lattice, with the valence edge raised as spin–orbit coupling raises r²SCAN's. The code is our DFT code, but for the channel's lattice and spin–orbit shift and the glass's ε∞, which are VASP's.", "check_against_measurements": {"summary": "This method failed its check, against internal photoemission from one group on 12 channels and photoemission from seven groups on silicon. Between channels, a change in the insulator's conduction edge over the channel's valence edge was 0.68 eV off (root mean square), where 0.5 was allowed and predicting no change gives 0.70. A change of insulator was 0.69 eV off for electrons, against 0.64, and 0.87 for holes, against 0.92. Without silica, both were about twice as far off as predicting no change. Against internal photoemission, the conduction edges of insulators other than silica lay 0.5 eV too low on silicon, on average, and 0.5 eV too high on germanium. Barriers for holes were 0.7 eV too high on average, and Al₂O₃'s and HfO₂'s on silicon 0.9 to 2.3 eV too high. Nine of the alloy channels weren't compared, SiGe among them. The channel's gap, which the barrier for electrons subtracts, is unchecked, as are the density, the permittivity and the bonds.", "properties": {}}, "caveats": ["The potential feels no long-range field, and it sets where the ions near the interface end up, and so the interface's dipole. Melting eight pairs again in r²SCAN moved their mean barriers by up to 0.7 eV, and the standard errors leave that out.", "A stack has a gap if r²SCAN gives it over 0.3 eV at its one k-point. The others are averaged in, and the mean is unsound if they are the majority.", "By our own rule, a cell is partly crystallised if its cations' strongest Bragg peak is over half a perfect crystal's. Glassy ones have 0.15 to 0.4 of it, and some lie between.", "The hybrid's gaps of these glasses can miss those of real films by about 2 eV either way. Silica's is 9.9 eV against a measured 8.9 (Afanas'ev and Stesmans, 2000)."], "against_photoemission": "This very pair wasn't compared. In the check's Al₂O₃ on Ge, the insulator's conduction edge over the channel's valence edge is 0.58 eV above one group's measured value, and the barrier for holes is 0.48 eV above what follows from that group's gap of the insulator. Nitrogen moves the valence edge, and this design may miss by another amount.", "this_stack": {"electron_barrier_ev": 0.495, "hole_barrier_ev": 3.817, "r2scan_gap_at_one_k_point_ev": 0.591}, "mean_of_all_stacks": {"electron_barrier_ev": 1.652, "hole_barrier_ev": 2.66, "percent_with_a_gap": 70.0}, "partly_crystallised": false, "strongest_bragg_peak_of_the_cations": 0.229, "mean_atom_of_the_channel_faces": {"bonds_to_insulator_anions": 2.0, "bonds_to_insulator_cations": 0.188, "bonds_along_the_face": 0.0, "share_with_under_four_bonds": 0.0}, "largest_force_left_ev_angstrom": 0.054, "quench_ps": 14.1, "structure_from_learned_potential": {"lattice_angstrom": [[11.361, 0.0, 0.0], [0.0, 11.361, 0.0], [0.0, 0.0, 32.62]], "sites_fractional": [["Ge", 0.0287, 0.0381, 0.4393], ["Ge", 0.2169, 0.2646, 0.4392], ["Ge", 0.9522, 0.467, 0.4319], ["Ge", 0.2497, 0.7414, 0.4476], ["Ge", 0.5411, 0.0483, 0.4324], ["Ge", 0.745, 0.2583, 0.4307], ["Ge", 0.5439, 0.525, 0.4411], ["Ge", 0.7418, 0.7267, 0.4477], ["Ge", 0.1158, 0.3868, 0.3893], ["Ge", 0.3751, 0.1474, 0.3962], ["Ge", 0.1282, 0.8749, 0.3986], ["Ge", 0.394, 0.6399, 0.3988], ["Ge", 0.621, 0.3838, 0.3891], ["Ge", 0.8768, 0.127, 0.3925], ["Ge", 0.6351, 0.8749, 0.398], ["Ge", 0.8706, 0.6338, 0.3938], ["Ge", 0.0013, 0.2497, 0.3477], ["Ge", 0.2557, 0.0034, 0.3528], ["Ge", 0.0029, 0.754, 0.351], ["Ge", 0.2584, 0.5112, 0.3518], ["Ge", 0.4976, 0.2555, 0.3479], ["Ge", 0.754, 0.9965, 0.3504], ["Ge", 0.507, 0.7598, 0.3505], ["Ge", 0.7522, 0.5063, 0.3483], ["Ge", 0.125, 0.125, 0.3047], ["Ge", 0.375, 0.375, 0.3047], ["Ge", 0.125, 0.625, 0.3047], ["Ge", 0.375, 0.875, 0.3047], ["Ge", 0.625, 0.125, 0.3047], ["Ge", 0.875, 0.375, 0.3047], ["Ge", 0.625, 0.625, 0.3047], ["Ge", 0.875, 0.875, 0.3047], ["Ge", 0.0, 0.0, 0.2612], ["Ge", 0.25, 0.25, 0.2612], ["Ge", 0.0, 0.5, 0.2612], ["Ge", 0.25, 0.75, 0.2612], ["Ge", 0.5, 0.0, 0.2612], ["Ge", 0.75, 0.25, 0.2612], ["Ge", 0.5, 0.5, 0.2612], ["Ge", 0.75, 0.75, 0.2612], ["Ge", 0.125, 0.375, 0.2177], ["Ge", 0.375, 0.125, 0.2177], ["Ge", 0.125, 0.875, 0.2177], ["Ge", 0.375, 0.625, 0.2177], ["Ge", 0.625, 0.375, 0.2177], ["Ge", 0.875, 0.125, 0.2177], ["Ge", 0.625, 0.875, 0.2177], ["Ge", 0.875, 0.625, 0.2177], ["Ge", 0.0, 0.25, 0.1741], ["Ge", 0.25, 0.0, 0.1741], ["Ge", 0.0, 0.75, 0.1741], ["Ge", 0.25, 0.5, 0.1741], ["Ge", 0.5, 0.25, 0.1741], ["Ge", 0.75, 0.0, 0.1741], ["Ge", 0.5, 0.75, 0.1741], ["Ge", 0.75, 0.5, 0.1741], ["Ge", 0.125, 0.125, 0.1306], ["Ge", 0.375, 0.375, 0.1306], ["Ge", 0.125, 0.625, 0.1306], ["Ge", 0.375, 0.875, 0.1306], ["Ge", 0.625, 0.125, 0.1306], ["Ge", 0.875, 0.375, 0.1306], ["Ge", 0.625, 0.625, 0.1306], ["Ge", 0.875, 0.875, 0.1306], ["Ge", 0.0031, 0.9969, 0.0844], ["Ge", 0.2558, 0.2437, 0.0863], ["Ge", 0.0069, 0.4941, 0.0882], ["Ge", 0.2457, 0.7553, 0.0881], ["Ge", 0.5021, 0.9954, 0.0871], ["Ge", 0.7462, 0.2518, 0.0853], ["Ge", 0.5097, 0.4909, 0.0842], ["Ge", 0.7558, 0.7433, 0.0869], ["Ge", 0.129, 0.3663, 0.0445], ["Ge", 0.3832, 0.1218, 0.0419], ["Ge", 0.1346, 0.8779, 0.039], ["Ge", 0.3732, 0.6239, 0.0503], ["Ge", 0.6344, 0.3698, 0.0331], ["Ge", 0.8648, 0.1172, 0.0434], ["Ge", 0.6168, 0.8551, 0.0461], ["Ge", 0.8867, 0.6185, 0.0451], ["Ge", 0.9717, 0.2698, 0.0051], ["Ge", 0.2951, 0.9743, 0.9952], ["Ge", 0.0333, 0.7174, 0.0015], ["Ge", 0.2454, 0.5137, 0.0058], ["Ge", 0.5236, 0.2066, 0.9909], ["Ge", 0.7164, 0.9983, 0.0043], ["Ge", 0.4632, 0.7556, 0.0016], ["Ge", 0.7954, 0.4892, 0.9942], ["O", 0.6607, 0.6422, 0.8045], ["O", 0.0189, 0.8406, 0.7981], ["Al", 0.882, 0.9005, 0.5194], ["Al", 0.0139, 0.5899, 0.8594], ["O", 0.3256, 0.2009, 0.8846], ["Ga", 0.3231, 0.4639, 0.5029], ["N", 0.0178, 0.7924, 0.6474], ["Al", 0.4153, 0.5611, 0.921], ["O", 0.9673, 0.4614, 0.8841], ["O", 0.7987, 0.7252, 0.7094], ["O", 0.4026, 0.9833, 0.5546], ["O", 0.0105, 0.5209, 0.4786], ["Al", 0.1363, 0.1974, 0.5174], ["Al", 0.9836, 0.3429, 0.9247], ["O", 0.7275, 0.1237, 0.6355], ["O", 0.9343, 0.8615, 0.8842], ["O", 0.4813, 0.3867, 0.5794], ["Ga", 0.5393, 0.017, 0.7425], ["Al", 0.902, 0.817, 0.8349], ["Al", 0.2973, 0.028, 0.8918], ["N", 0.6085, 0.0787, 0.973], ["Ga", 0.1558, 0.2352, 0.8609], ["Ga", 0.8011, 0.8866, 0.7221], ["Ga", 0.8549, 0.7563, 0.6517], ["O", 0.1434, 0.6139, 0.9848], ["N", 0.7434, 0.6665, 0.6243], ["O", 0.5185, 0.2694, 0.6746], ["Al", 0.8603, 0.9372, 0.9246], ["O", 0.3242, 0.4726, 0.959], ["N", 0.6683, 0.595, 0.47], ["O", 0.3542, 0.4781, 0.7149], ["Ga", 0.6201, 0.318, 0.5608], ["N", 0.5128, 0.3121, 0.844], ["Al", 0.4244, 0.1376, 0.6675], ["O", 0.107, 0.6926, 0.8825], ["Al", 0.9011, 0.357, 0.8505], ["O", 0.001, 0.8364, 0.5479], ["Al", 0.0198, 0.5226, 0.7548], ["O", 0.0727, 0.5729, 0.8088], ["Ga", 0.0419, 0.1823, 0.615], ["Al", 0.7765, 0.1142, 0.5808], ["O", 0.4468, 0.2655, 0.9448], ["N", 0.6921, 0.3809, 0.6132], ["Ga", 0.5299, 0.7083, 0.8674], ["O", 0.7625, 0.4283, 0.8418], ["O", 0.5659, 0.7735, 0.67], ["O", 0.0027, 0.9714, 0.4904], ["O", 0.9244, 0.4565, 0.6226], ["O", 0.7794, 0.3034, 0.6944], ["O", 0.3982, 0.1087, 0.6144], ["Ga", 0.3009, 0.336, 0.9237], ["N", 0.6792, 0.9269, 0.7586], ["Al", 0.4473, 0.7665, 0.7074], ["O", 0.504, 0.6426, 0.963], ["Al", 0.4503, 0.5431, 0.5825], ["O", 0.5052, 0.8074, 0.8234], ["O", 0.9118, 0.0477, 0.7984], ["O", 0.5362, 0.0324, 0.6833], ["O", 0.7491, 0.0291, 0.9017], ["O", 0.6635, 0.3431, 0.5103], ["O", 0.1408, 0.3334, 0.9068], ["O", 0.7629, 0.8777, 0.8275], ["Al", 0.2717, 0.0566, 0.5792], ["O", 0.6467, 0.269, 0.9011], ["O", 0.2468, 0.0592, 0.9497], ["O", 0.3752, 0.688, 0.8902], ["N", 0.1723, 0.5422, 0.6479], ["Ga", 0.1436, 0.1742, 0.6933], ["Al", 0.0405, 0.9292, 0.678], ["Ga", 0.1539, 0.7086, 0.6837], ["Al", 0.3059, 0.0965, 0.799], ["N", 0.8921, 0.2319, 0.5972], ["O", 0.6469, 0.15, 0.7463], ["O", 0.8027, 0.8074, 0.4883], ["O", 0.3265, 0.7033, 0.6809], ["Al", 0.0423, 0.4448, 0.6588], ["Al", 0.6325, 0.2755, 0.7155], ["O", 0.1634, 0.1763, 0.577], ["O", 0.7565, 0.8998, 0.9627], ["O", 0.171, 0.935, 0.5823], ["Al", 0.098, 0.0884, 0.935], ["O", 0.6222, 0.15, 0.5665], ["O", 0.3324, 0.9883, 0.837], ["N", 0.312, 0.5454, 0.5548], ["O", 0.2288, 0.2296, 0.8083], ["Al", 0.2754, 0.9706, 0.724], ["Al", 0.2483, 0.509, 0.7527], ["O", 0.1761, 0.8782, 0.698], ["N", 0.3934, 0.8696, 0.9735], ["O", 0.2374, 0.6097, 0.4808], ["N", 0.5717, 0.5541, 0.8923], ["Al", 0.812, 0.4484, 0.7169], ["O", 0.2238, 0.0554, 0.5199], ["Ga", 0.6497, 0.7982, 0.7947], ["Al", 0.5166, 0.0446, 0.5825], ["Al", 0.7872, 0.2712, 0.6402], ["Ga", 0.5751, 0.2372, 0.7945], ["Ga", 0.6055, 0.759, 0.6116], ["O", 0.4484, 0.5227, 0.6385], ["O", 0.8311, 0.4803, 0.5514], ["Ga", 0.3929, 0.415, 0.8348], ["N", 0.9042, 0.3868, 0.973], ["O", 0.1328, 0.0899, 0.8821], ["N", 0.4078, 0.8896, 0.7448], ["Al", 0.1773, 0.5474, 0.5902], ["O", 0.7023, 0.1463, 0.8282], ["O", 0.8821, 0.6585, 0.8396], ["O", 0.0033, 0.9738, 0.9431], ["Al", 0.2471, 0.7519, 0.872], ["O", 0.8194, 0.9964, 0.5533], ["Al", 0.3734, 0.8666, 0.8028], ["Ga", 0.1262, 0.723, 0.7873], ["O", 0.6914, 0.512, 0.6938], ["O", 0.4506, 0.1187, 0.7806], ["O", 0.0204, 0.2979, 0.8236], ["Al", 0.6606, 0.6599, 0.6925], ["Al", 0.1003, 0.2697, 0.7787], ["O", 0.8636, 0.4989, 0.7689], ["O", 0.6505, 0.1455, 0.4539], ["O", 0.5984, 0.9301, 0.6071], ["O", 0.4878, 0.0454, 0.8992], ["Al", 0.325, 0.5507, 0.6685], ["N", 0.2952, 0.115, 0.6991], ["O", 0.005, 0.289, 0.5257], ["Al", 0.0798, 0.4189, 0.5089], ["Al", 0.7857, 0.5179, 0.6039], ["N", 0.8382, 0.3727, 0.4555], ["Al", 0.6376, 0.655, 0.9341], ["O", 0.4601, 0.4489, 0.4777], ["Al", 0.7854, 0.5607, 0.8116], ["Al", 0.7631, 0.0227, 0.801], ["Ga", 0.4989, 0.499, 0.7489], ["O", 0.8848, 0.251, 0.8895], ["O", 0.1975, 0.0021, 0.7716], ["O", 0.06, 0.1634, 0.7431], ["O", 0.0326, 0.212, 0.9575], ["Al", 0.6279, 0.4069, 0.8722], ["O", 0.3623, 0.5079, 0.7912], ["O", 0.6116, 0.799, 0.909], ["O", 0.5333, 0.6517, 0.7314], ["Al", 0.3509, 0.9638, 0.505], ["N", 0.2527, 0.8317, 0.5], ["O", 0.0879, 0.2935, 0.6579], ["O", 0.2116, 0.8808, 0.8991], ["Al", 0.4904, 0.2047, 0.8933], ["O", 0.9576, 0.9383, 0.7241], ["O", 0.0791, 0.4607, 0.5624], ["N", 0.141, 0.6357, 0.7378], ["O", 0.3402, 0.4557, 0.8852], ["O", 0.9628, 0.4794, 0.7038], ["Al", 0.6078, 0.9685, 0.925], ["O", 0.1326, 0.4044, 0.7555], ["O", 0.4648, 0.983, 0.4732], ["O", 0.0583, 0.0681, 0.656], ["Al", 0.0293, 0.999, 0.7697], ["Al", 0.0631, 0.8306, 0.9142], ["O", 0.517, 0.678, 0.5764], ["O", 0.7859, 0.9119, 0.6655], ["Al", 0.6602, 0.9931, 0.6524], ["Ga", 0.7582, 0.465, 0.4974], ["N", 0.2191, 0.3371, 0.4936], ["O", 0.2618, 0.7634, 0.8172], ["N", 0.5951, 0.3728, 0.7581], ["Al", 0.7511, 0.1702, 0.8806], ["N", 0.1132, 0.1583, 0.4597], ["Ga", 0.5412, 0.3874, 0.636], ["Ga", 0.2622, 0.6926, 0.5323], ["O", 0.9869, 0.7538, 0.9528], ["Al", 0.1227, 0.9231, 0.5247], ["Al", 0.0759, 0.8156, 0.5945], ["O", 0.1617, 0.6978, 0.5788], ["Al", 0.9412, 0.3735, 0.5693], ["O", 0.7569, 0.5891, 0.9555]]}, "structure_after_r2scan": {"lattice_angstrom": [[11.361, 0.0, 0.0], [0.0, 11.361, 0.0], [0.0, 0.0, 32.62]], "sites_fractional": [["Ge", 0.0237, 0.0344, 0.4368], ["Ge", 0.2129, 0.259, 0.4368], ["Ge", 0.9489, 0.4659, 0.43], ["Ge", 0.2444, 0.74, 0.4442], ["Ge", 0.5363, 0.0472, 0.431], ["Ge", 0.7419, 0.2557, 0.4286], ["Ge", 0.5361, 0.5247, 0.4384], ["Ge", 0.7339, 0.7272, 0.4441], ["Ge", 0.1132, 0.385, 0.3888], ["Ge", 0.373, 0.1463, 0.3953], ["Ge", 0.1215, 0.8725, 0.3967], ["Ge", 0.392, 0.6422, 0.3972], ["Ge", 0.6164, 0.3815, 0.3887], ["Ge", 0.8747, 0.1258, 0.3914], ["Ge", 0.6291, 0.8756, 0.3968], ["Ge", 0.8666, 0.6322, 0.3932], ["Ge", 0.0004, 0.248, 0.3469], ["Ge", 0.254, 0.0012, 0.3521], ["Ge", 0.9987, 0.7501, 0.3495], ["Ge", 0.2561, 0.5099, 0.3512], ["Ge", 0.496, 0.2537, 0.3468], ["Ge", 0.7523, 0.9956, 0.3494], ["Ge", 0.5058, 0.7593, 0.3487], ["Ge", 0.7494, 0.5035, 0.3477], ["Ge", 0.125, 0.125, 0.3047], ["Ge", 0.375, 0.375, 0.3047], ["Ge", 0.125, 0.625, 0.3047], ["Ge", 0.375, 0.875, 0.3047], ["Ge", 0.625, 0.125, 0.3047], ["Ge", 0.875, 0.375, 0.3047], ["Ge", 0.625, 0.625, 0.3047], ["Ge", 0.875, 0.875, 0.3047], ["Ge", 0.0, 0.0, 0.2612], ["Ge", 0.25, 0.25, 0.2612], ["Ge", 0.0, 0.5, 0.2612], ["Ge", 0.25, 0.75, 0.2612], ["Ge", 0.5, 0.0, 0.2612], ["Ge", 0.75, 0.25, 0.2612], ["Ge", 0.5, 0.5, 0.2612], ["Ge", 0.75, 0.75, 0.2612], ["Ge", 0.125, 0.375, 0.2177], ["Ge", 0.375, 0.125, 0.2177], ["Ge", 0.125, 0.875, 0.2177], ["Ge", 0.375, 0.625, 0.2177], ["Ge", 0.625, 0.375, 0.2177], ["Ge", 0.875, 0.125, 0.2177], ["Ge", 0.625, 0.875, 0.2177], ["Ge", 0.875, 0.625, 0.2177], ["Ge", 0.0, 0.25, 0.1741], ["Ge", 0.25, 0.0, 0.1741], ["Ge", 0.0, 0.75, 0.1741], ["Ge", 0.25, 0.5, 0.1741], ["Ge", 0.5, 0.25, 0.1741], ["Ge", 0.75, 0.0, 0.1741], ["Ge", 0.5, 0.75, 0.1741], ["Ge", 0.75, 0.5, 0.1741], ["Ge", 0.125, 0.125, 0.1306], ["Ge", 0.375, 0.375, 0.1306], ["Ge", 0.125, 0.625, 0.1306], ["Ge", 0.375, 0.875, 0.1306], ["Ge", 0.625, 0.125, 0.1306], ["Ge", 0.875, 0.375, 0.1306], ["Ge", 0.625, 0.625, 0.1306], ["Ge", 0.875, 0.875, 0.1306], ["Ge", 0.0023, 0.9975, 0.0842], ["Ge", 0.2545, 0.2441, 0.0862], ["Ge", 0.0051, 0.4954, 0.0878], ["Ge", 0.2457, 0.7546, 0.088], ["Ge", 0.5002, 0.9959, 0.0868], ["Ge", 0.7448, 0.2516, 0.0847], ["Ge", 0.5084, 0.4915, 0.0845], ["Ge", 0.7545, 0.7444, 0.0869], ["Ge", 0.1253, 0.3642, 0.0435], ["Ge", 0.3776, 0.1197, 0.0407], ["Ge", 0.1328, 0.8766, 0.0381], ["Ge", 0.372, 0.6229, 0.0493], ["Ge", 0.6297, 0.3703, 0.0323], ["Ge", 0.8619, 0.1155, 0.0421], ["Ge", 0.6135, 0.8533, 0.045], ["Ge", 0.8821, 0.618, 0.0441], ["Ge", 0.9663, 0.2694, 0.0042], ["Ge", 0.293, 0.9713, 0.994], ["Ge", 0.0301, 0.7164, 0.0016], ["Ge", 0.2399, 0.5131, 0.0058], ["Ge", 0.5157, 0.2082, 0.9906], ["Ge", 0.7073, 0.0008, 0.0037], ["Ge", 0.4585, 0.7555, 0.0], ["Ge", 0.7894, 0.4877, 0.9939], ["O", 0.6533, 0.6392, 0.7989], ["O", 0.0053, 0.8368, 0.7965], ["Al", 0.8752, 0.8969, 0.5169], ["Al", 0.0014, 0.5851, 0.8572], ["O", 0.3138, 0.1968, 0.883], ["Ga", 0.3149, 0.4609, 0.4995], ["N", 0.0075, 0.7878, 0.645], ["Al", 0.4036, 0.5577, 0.92], ["O", 0.9549, 0.4569, 0.882], ["O", 0.7873, 0.7223, 0.7078], ["O", 0.3938, 0.9752, 0.5531], ["O", 0.006, 0.5183, 0.4774], ["Al", 0.1293, 0.1928, 0.5143], ["Al", 0.9727, 0.3393, 0.9236], ["O", 0.718, 0.1207, 0.6334], ["O", 0.9189, 0.854, 0.8833], ["O", 0.4719, 0.38, 0.5763], ["Ga", 0.5282, 0.0131, 0.7404], ["Al", 0.8896, 0.8112, 0.8337], ["Al", 0.287, 0.024, 0.8913], ["N", 0.6008, 0.0814, 0.9719], ["Ga", 0.146, 0.2311, 0.86], ["Ga", 0.7908, 0.8838, 0.7205], ["Ga", 0.8434, 0.7519, 0.6494], ["O", 0.142, 0.6158, 0.9843], ["N", 0.7416, 0.6667, 0.6175], ["O", 0.5086, 0.264, 0.6717], ["Al", 0.8454, 0.9348, 0.9227], ["O", 0.3142, 0.4707, 0.9578], ["N", 0.661, 0.5947, 0.4671], ["O", 0.339, 0.4748, 0.7129], ["Ga", 0.6113, 0.3133, 0.5572], ["N", 0.4999, 0.3083, 0.842], ["Al", 0.414, 0.1324, 0.6648], ["O", 0.0927, 0.6895, 0.8798], ["Al", 0.8889, 0.3517, 0.849], ["O", 0.9936, 0.8314, 0.5449], ["Al", 0.0075, 0.5188, 0.7524], ["O", 0.0597, 0.5692, 0.8064], ["Ga", 0.0321, 0.1777, 0.6122], ["Al", 0.7677, 0.1086, 0.5787], ["O", 0.4347, 0.2622, 0.9435], ["N", 0.6821, 0.3778, 0.61], ["Ga", 0.5145, 0.7081, 0.8674], ["O", 0.7503, 0.4234, 0.8391], ["O", 0.5565, 0.7642, 0.6687], ["O", 0.9953, 0.9708, 0.4887], ["O", 0.9128, 0.4501, 0.6201], ["O", 0.7669, 0.3024, 0.6918], ["O", 0.3902, 0.1047, 0.6116], ["Ga", 0.2894, 0.3339, 0.9232], ["N", 0.6677, 0.9235, 0.7567], ["Al", 0.4342, 0.7618, 0.7051], ["O", 0.4934, 0.6396, 0.9609], ["Al", 0.4393, 0.5362, 0.5796], ["O", 0.4942, 0.8023, 0.8217], ["O", 0.9005, 0.0474, 0.7952], ["O", 0.5256, 0.027, 0.681], ["O", 0.7352, 0.0257, 0.8993], ["O", 0.6541, 0.3421, 0.5071], ["O", 0.1301, 0.3319, 0.9049], ["O", 0.7528, 0.8756, 0.8255], ["Al", 0.2631, 0.052, 0.5764], ["O", 0.6335, 0.2661, 0.899], ["O", 0.2366, 0.0531, 0.9484], ["O", 0.3606, 0.6845, 0.889], ["N", 0.1605, 0.5392, 0.6453], ["Ga", 0.1332, 0.1708, 0.6908], ["Al", 0.0299, 0.9252, 0.6755], ["Ga", 0.1415, 0.7042, 0.681], ["Al", 0.2936, 0.0913, 0.7977], ["N", 0.8822, 0.2268, 0.5946], ["O", 0.6347, 0.1468, 0.7439], ["O", 0.7972, 0.8081, 0.4843], ["O", 0.315, 0.6991, 0.678], ["Al", 0.0314, 0.4408, 0.6558], ["Al", 0.6204, 0.2722, 0.7131], ["O", 0.1547, 0.1714, 0.575], ["O", 0.7392, 0.9006, 0.9605], ["O", 0.1618, 0.9312, 0.58], ["Al", 0.0873, 0.0834, 0.9343], ["O", 0.6141, 0.1446, 0.5639], ["O", 0.321, 0.9828, 0.8354], ["N", 0.3018, 0.541, 0.5519], ["O", 0.2155, 0.2238, 0.8066], ["Al", 0.264, 0.9672, 0.7218], ["Al", 0.2344, 0.5055, 0.7511], ["O", 0.1653, 0.8747, 0.6957], ["N", 0.397, 0.8732, 0.9705], ["O", 0.233, 0.607, 0.4772], ["N", 0.5591, 0.5508, 0.8897], ["Al", 0.8023, 0.4466, 0.7135], ["O", 0.2183, 0.0519, 0.5178], ["Ga", 0.6392, 0.7961, 0.7936], ["Al", 0.5083, 0.0384, 0.5799], ["Al", 0.7777, 0.2696, 0.6375], ["Ga", 0.5616, 0.2329, 0.7927], ["Ga", 0.5992, 0.7519, 0.6097], ["O", 0.4334, 0.5131, 0.6356], ["O", 0.8226, 0.4746, 0.5482], ["Ga", 0.3806, 0.4117, 0.8336], ["N", 0.8983, 0.3855, 0.972], ["O", 0.1214, 0.0859, 0.8811], ["N", 0.3959, 0.8848, 0.7428], ["Al", 0.1678, 0.5438, 0.5873], ["O", 0.6896, 0.1427, 0.8263], ["O", 0.8693, 0.653, 0.8371], ["O", 0.9891, 0.9705, 0.9407], ["Al", 0.233, 0.7484, 0.8704], ["O", 0.8124, 0.9896, 0.5523], ["Al", 0.3622, 0.8612, 0.8009], ["Ga", 0.1133, 0.7195, 0.7853], ["O", 0.6813, 0.5124, 0.6915], ["O", 0.4376, 0.1136, 0.7786], ["O", 0.0073, 0.2936, 0.8216], ["Al", 0.6461, 0.6576, 0.6959], ["Al", 0.0873, 0.2653, 0.777], ["O", 0.8519, 0.4936, 0.7659], ["O", 0.6491, 0.1407, 0.4519], ["O", 0.5894, 0.9247, 0.6054], ["O", 0.4743, 0.041, 0.8985], ["Al", 0.3127, 0.5462, 0.6661], ["N", 0.2842, 0.1097, 0.6959], ["O", 0.998, 0.2833, 0.5234], ["Al", 0.073, 0.4132, 0.5066], ["Al", 0.7772, 0.5154, 0.5999], ["N", 0.8343, 0.3715, 0.4536], ["Al", 0.6275, 0.6488, 0.9322], ["O", 0.4532, 0.4482, 0.4753], ["Al", 0.7737, 0.5553, 0.8088], ["Al", 0.7527, 0.0203, 0.7993], ["Ga", 0.4819, 0.4925, 0.7472], ["O", 0.8716, 0.247, 0.888], ["O", 0.1856, 0.9979, 0.7695], ["O", 0.0499, 0.1599, 0.7406], ["O", 0.0236, 0.2089, 0.9559], ["Al", 0.6152, 0.403, 0.8699], ["O", 0.3482, 0.5025, 0.7893], ["O", 0.6018, 0.7937, 0.9073], ["O", 0.5159, 0.6465, 0.7305], ["Al", 0.3445, 0.9588, 0.5029], ["N", 0.2446, 0.8285, 0.4972], ["O", 0.0786, 0.29, 0.6552], ["O", 0.1987, 0.8765, 0.8978], ["Al", 0.4774, 0.2005, 0.8926], ["O", 0.948, 0.9331, 0.7219], ["O", 0.0701, 0.4548, 0.5605], ["N", 0.1283, 0.6324, 0.7357], ["O", 0.3294, 0.4518, 0.8839], ["O", 0.9527, 0.4777, 0.7009], ["Al", 0.5952, 0.9654, 0.9262], ["O", 0.1194, 0.4003, 0.7537], ["O", 0.4596, 0.9839, 0.4723], ["O", 0.0466, 0.0644, 0.6538], ["Al", 0.0179, 0.9942, 0.7677], ["Al", 0.0496, 0.8275, 0.9133], ["O", 0.5086, 0.67, 0.5754], ["O", 0.7751, 0.9082, 0.6639], ["Al", 0.6508, 0.9901, 0.6503], ["Ga", 0.7499, 0.464, 0.4936], ["N", 0.2129, 0.3323, 0.4914], ["O", 0.2494, 0.759, 0.8153], ["N", 0.5784, 0.3676, 0.7557], ["Al", 0.7377, 0.1665, 0.8791], ["N", 0.1072, 0.1549, 0.4572], ["Ga", 0.531, 0.3815, 0.6326], ["Ga", 0.2526, 0.6877, 0.5288], ["O", 0.9811, 0.749, 0.9526], ["Al", 0.1149, 0.9195, 0.5219], ["Al", 0.0669, 0.8113, 0.5918], ["O", 0.1537, 0.6941, 0.5761], ["Al", 0.9317, 0.3679, 0.5662], ["O", 0.7458, 0.5828, 0.954]]}, "definitions": "The barrier for holes is the channel's valence edge less the insulator's, and that for electrons is the insulator's conduction edge less the channel's. By our own rule, the glass's valence edge passes over one filled level for every 20 anions, which in oxides usually puts it 0.2 to 0.7 eV under the highest, and with nitrogen can put it further. Its conduction edge passes over up to as many empty levels that are spread over fewer than ten atoms.", "run_times": ["r²SCAN and HSE06 on the channel's crystal in our DFT code (8 atoms): 44 s on 16 vCPUs (Intel Xeon).", "melt, quench and vibrations of the glass with PET-MAD, 6 runs (125 atoms): 2,751 to 3,594 s each on 4 vCPUs (AMD EPYC).", "r²SCAN relaxation of the glass in our DFT code, 6 runs (125 atoms): 115 to 671 s each on 16 vCPUs (AMD EPYC, Intel Xeon).", "levels of the glass in our DFT code, once with HSE06 and twice with dielectric-dependent PBE0, 6 runs (125 atoms): 242 to 431 s each on 16 vCPUs (AMD EPYC, Intel Xeon).", "melt and quench of the insulator on the channel with PET-MAD, 10 runs (261 atoms): 768 to 1,365 s each on 16 vCPUs (AMD EPYC, Intel Xeon).", "r²SCAN relaxation of the stack in our DFT code, 10 runs (261 atoms): 346 to 709 s each on 16 vCPUs (Intel Xeon)."]}